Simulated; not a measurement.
{"film": "amorphous Ga–Zn oxide (Ga:Zn = 1:1)", "defect": "one added H", "method": "Plane-wave PAW DFT in VASP 6.6.1, with the potentials In_d, Ga_d_GW, Zn, O and H, at 450 eV, in a periodic amorphous cell of about 72 metal atoms, made self-consistent at the one k-point (¼, ¼, ¼). Each run begins with a rough one in PBEsol, which in a charged cell gives a BRMIX warning, as it starts from neutral atoms. Every run is a single point at a structure that r²SCAN relaxed in our DFT code, in a cell that a learned potential had quenched. A defect's structure is a minimum from a search about one site. It needn't be the lowest there, nor its charge the stable one. The cell has one defect for about 100 O, and a uniform background cancels any charge. Its O are matched to the perfect film's by the least movement, which also names any vacant site, and a distance from the defect is from the nearest of that site and its H. r²SCAN and LAK are meta-GGAs, and HSE06 is a screened hybrid. A shift is a core electron's binding energy, as XPS sees it, less its element's mean in the perfect cell. An initial-state shift has no hole, and is that of the depth of r²SCAN's 1s level, for the metals too. A shift with the hole comes from the cost in total energy of taking an electron from one atom's O 1s, In 3d, Ga 2p or Zn 2p shell and out of the cell, while the valence electrons relax, without spin, and the atoms and the other core electrons are held. That cost less the 1s level's depth is set against its mean over eight O, or two atoms of that metal, drawn at random from the perfect cell, and the difference is added to the initial-state shift. A defect's cell is aligned with the perfect one on the levels of the half of the atoms that lie furthest from the defect. The atoms described are any hydroxyl's O, the nearest metal to any H on metal and, where electrons are trapped, the nearby metal or pair of metals whose spheres gain most s electrons in r²SCAN. Beside an H, those must also match the metals that hold the electrons in our DFT code. If that leaves no O or no metal, the most changed one is added, which is that within 4 Å whose 1s level the defect moves most, up or down. In, Ga and Zn count as bonded to O within 2.65, 2.35 and 2.5 Å, and to H within 2.45, 2.2 and 2.25, and H to O within 1.3.", "film's_making": "The film is modelled by 8 cubic, periodic and stoichiometric cells of 162 atoms, with no surface and no hydrogen of their own. A learned potential cooled each from a melt, at 10 K/ps from 1,900 to 700 K, at no pressure. r²SCAN relaxed the cells to zero pressure, though a cube keeps a shear stress of about 1 GPa, and aged them: it put a vacancy (neutral, and +2) or a proton at each O, or a hydride beside each metal atom, relaxed, undid that and relaxed again, and kept any form that was over 0.04 eV lower with no O–O or metal–metal bond. A wider search can still find lower ones. A sputtered or ALD film isn't made so, and its structure may differ.", "known_errors": "An initial-state shift can have the wrong sign beside a defect: in our first 450 or so defects, r²SCAN's hole added 0.4 to 1.0 eV at a hydroxyl, and took 0.3 to 1.0 eV from a metal with trapped electrons, 0.2 ± 0.1 from a hydride's metal and 0.1 ± 0.2 from an O beside a vacancy. Beside a charged defect that was alone, with no free carriers, the shifts would be roughly 0.2 eV higher for each positive charge and lower for each negative one, which can be 100% of them, and that isn't added. The few drawn atoms leave the zero of the shifts with a hole unsure by about 0.04 eV, or 8% of a shift of 0.5 eV. In five defects' cells, a cutoff of 600 eV or four k-points moved r²SCAN's shifts by at most 0.01 eV, or 2% of their mean size. Between gases, such shifts were within about 5% of those of PySCF with all electrons, though each metal had only two or three gases. No larger cell was tried, and no second code has repeated a film.", "lab_check": "Against hydroxyls' measured O 1s shifts in eight crystalline hydroxides and oxyhydroxides, r²SCAN's were 14% (0.16 eV) off on average, mostly too small, which passes our bar of 25%. LAK's and HSE06's were 12% off. In amorphous InGaZnO₄, ZnGa₂O₄ and ZnAl₂O₄, seven separations of O 1s from a metal's line, less the same in that metal's own oxide, were 92% (0.23 eV) off in r²SCAN, which misses that bar, though the sources themselves scatter by 0.1 to 0.3 eV. The shifts of metal–metal bonds in GaSe and InSe had the right sign and were 33% too small, but are too few for a test. No shift at a vacancy or a hydride was checked.", "series": "XPS shifts: added H atoms in amorphous Ga–Zn oxide (Ga:Zn = 1:1)", "cell": {"name": "cell 5, site 101", "atoms_with_no_defect": "Ga36 Zn36 O90", "side_Å": 12.7, "film's_density_g/cm³": 5.17}, "charge": "−1", "hydrogen_is": "a hydroxyl", "atoms_within_4_Å_of_the_defect_or_described_below,_by_their_numbers_in_this_cell,_xyz_in_Å": "H 162: 0.00 0.00 0.00; O 132: 0.85 0.42 -0.36; O 130: -1.04 -0.77 0.86; Zn 70: 1.33 1.51 1.26; Zn 60: 2.32 -0.94 0.17; Ga 23: 0.68 1.43 -2.11; Zn 41: -0.35 -2.64 0.55; O 81: -0.81 2.38 -1.28; O 90: -0.64 0.18 -2.81; Ga 10: -2.83 -0.42 0.54; Zn 44: -0.82 -0.63 2.80; Ga 14: -0.45 -1.60 -2.55; O 121: 2.42 0.14 1.86; O 159: 1.52 -2.68 0.08; O 160: -1.28 -2.59 -1.27; O 126: -2.98 0.01 -1.29; Ga 21: -2.29 1.54 -2.03; O 101: 0.64 3.22 1.11; O 102: 1.40 -1.91 -2.67; O 151: 0.62 -1.97 2.92; Ga 35: -0.73 3.78 -0.10; O 116: -3.62 1.10 1.28; Ga 6: 3.08 1.39 -2.70", "about_this_form": ["Its H is bonded as at charge +1, and metals nearby trap the two further electrons. Except in Ga-rich films with no In, such forms nearly always lie over their site's form at +1 in HSE06, even with the Fermi level at the conduction edge."], "atoms": [{"line": "O 1s of atom 132", "is": "a hydroxyl's O", "neighbours_(and_how_many_O_each_metal_has)": "Zn at 2.01 Å (3 O), Ga at 2.03 Å (4 O), Zn at 2.07 Å (4 O); H at 1.015 Å", "from_the_defect_Å": 1.01, "in_the_perfect_film": "Ga at 1.79 Å (4 O), Ga at 1.89 Å (4 O), Zn at 2.11 Å (4 O)", "moved_from_there_Å": 1.71, "initial-state_shift_in_r²SCAN_eV": 0.21, "of_which_the_change_from_the_perfect_film_eV": 0.0, "shift_with_the_hole_eV": {"r²SCAN": 0.52, "LAK": 0.59, "HSE06": 0.51}}, {"line": "Ga 2p of atom 6", "is": "a metal with a share of the trapped electrons", "neighbours": "O at 1.84, 1.89 and 1.94 Å; nearest metal Ga at 2.47 Å", "from_the_defect_Å": 4.33, "in_the_perfect_film": "O at 1.81, 1.84, 1.89 and 1.92 Å; nearest metal Zn at 2.94 Å", "moved_from_there_Å": 0.34, "s_electrons_gained_in_r²SCAN": 0.1, "initial-state_shift_in_r²SCAN_eV": -0.24, "of_which_the_change_from_the_perfect_film_eV": -0.19, "shift_with_the_hole_eV": {"r²SCAN": -0.69, "LAK": -0.69, "HSE06": -0.74}}, {"line": "Ga 2p of atom 23", "is": "a metal with a share of the trapped electrons", "neighbours": "O at 1.94, 1.95, 2.03 and 2.05 Å; nearest metal Ga at 2.47 Å", "from_the_defect_Å": 2.64, "in_the_perfect_film": "O at 1.79, 1.82, 1.85 and 1.87 Å; nearest metal Ga at 2.89 Å", "moved_from_there_Å": 0.35, "s_electrons_gained_in_r²SCAN": 0.06, "initial-state_shift_in_r²SCAN_eV": 0.01, "of_which_the_change_from_the_perfect_film_eV": -0.1, "shift_with_the_hole_eV": {"r²SCAN": -0.44, "LAK": -0.41, "HSE06": -0.49}}], "other_atoms_within_4_Å": {"columns": "the atom (and its neighbours), its distance from the defect in Å, its initial-state shift in r²SCAN, and the change in that from the perfect film, in eV", "rows": ["O 130 (GaZn2) 1.56 -0.15 -0.09", "Zn 70 (3 O) 2.37 1.19 0.42", "Zn 60 (4 O) 2.51 -0.51 0.00", "Zn 41 (4 O) 2.72 -0.42 -0.27", "O 81 (Ga3) 2.82 0.15 -0.60", "O 90 (Ga3Zn, was Ga2Zn) 2.88 0.27 0.06", "Ga 10 (4 O, was 5 O) 2.91 0.15 0.00", "Zn 44 (4 O) 2.98 0.07 -0.01", "Ga 14 (4 O) 3.04 0.27 0.06", "O 121 (GaZn2) 3.05 -0.19 0.10", "O 159 (GaZn2) 3.08 -0.54 0.05", "O 160 (Ga2Zn) 3.16 0.07 -0.13", "O 126 (Ga2Zn) 3.25 -0.17 -0.02", "Ga 21 (5 O, was 4 O) 3.43 -0.02 -0.13", "O 101 (Ga2Zn) 3.46 0.64 0.16", "O 102 (Ga3) 3.57 0.33 0.09", "O 151 (Ga2Zn, was Ga2Zn2) 3.58 -0.04 -0.47", "Ga 35 (4 O) 3.85 0.37 -0.05", "O 116 (Ga2Zn) 4.00 0.05 0.13"]}, "initial-state_shifts_in_r²SCAN_of_the_cell's_89_O_other_than_a_hydroxyl's": {"mean_change_from_the_perfect_film_of_the_11_within_4_Å_eV": -0.06, "greatest_eV": {"here": 1.17, "at_the_same_sites_in_the_perfect_film": 1.25}, "number_over_+0.8_eV": {"here": 1, "at_the_same_sites_in_the_perfect_film": 1}}, "rough_addition_to_the_shifts_beside_the_defect_if_it_were_alone,_with_no_background_or_free_carriers,_as_a_point_charge_in_the_film's_calculated_static_permittivity_eV": -0.25, "mean_seconds_for_one_hole_on_16_vCPUs,_with_the_last_two_starting_from_r²SCAN's_orbitals": {"the start in PBEsol": 271, "r²SCAN": 345, "LAK": 375, "HSE06": 2630}, "run_times": ["r²SCAN ground state, with core levels and field gradients, in VASP, 2 runs (162 to 163 atoms): 491 to 818 s each on 16 vCPUs (AMD EPYC).", "single points with a core hole in r²SCAN, then LAK, then HSE06, in VASP, 3 runs (163 atoms): 2,944 to 4,001 s each on 16 vCPUs (AMD EPYC, Intel Xeon).", "LAK ground state, with core levels and field gradients, in VASP (163 atoms): 482 s on 16 vCPUs (Intel Xeon).", "HSE06 ground state, with core levels and field gradients, in VASP (163 atoms): 2,358 s on 16 vCPUs (Intel Xeon)."]}